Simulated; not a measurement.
{"formula": "Sr3OsO6", "space_group": "P-1", "property": "plasma frequency and Fermi velocity", "method": {"name": "r²SCAN", "program": "The DFT code and BoltzTraP2 26.3.1", "known_error": "In our tests on 28 metals, its plasma frequencies missed the measured ones by 13% in the median and were mostly too high, most of all in the magnets Fe and FeSn, at 1.7 and 2.6 times the measured."}, "notes": ["BoltzTraP2 interpolated the bands from 969 irreducible k-points. The sums over the Fermi surface are at 300 K, without spin–orbit coupling. The plasma frequency is Drude's, unscreened. All electrons are taken to have one mean free path λ, which isn't calculated. Correlations that make electrons heavier are left out.", "These are the figures of the magnetic order that is given, and can change much with that order.", "The remaining notes are on the crystal's structure and ground state.", "Without a U, r²SCAN can turn an insulating oxide or halide with moments into a metal.", "The magnetic orders were compared without spin–orbit coupling, which is strong on Os, and can change which is lowest.", "r²SCAN can give a metal moments that are too large, or that the real one lacks, and can choose the wrong order."], "caution": "Some of these results are doubtful; see the notes after them.", "structure": {"cell": {"a": 5.825, "b": 5.846, "c": 5.914, "alpha": 90.05, "beta": 118.63, "gamma": 119.01}, "sites": [["Sr", "1a", 0, 0, 0], ["Sr", "2i", 0.4953, 0.2598, 0.7248], ["Os", "1g", 0, 0.5, 0.5], ["O", "2i", 0.0238, 0.7999, 0.362], ["O", "2i", 0.0687, 0.6798, 0.816], ["O", "2i", 0.4542, 0.6741, 0.6787]], "relaxed_in": "r²SCAN", "starting_structure": "a calculated one from the Open Quantum Materials Database"}, "values": {"plasma_frequency_eV": 0.52, "rms_fermi_velocity_1e5_m_per_s": 0.9, "resistivity_times_mean_free_path_1e-16_ohm_m2": 200, "lowest_plasma_frequency_eV": 0.3, "highest_plasma_frequency_eV": 0.62, "resistivity_times_mean_free_path_along_best_axis_1e-16_ohm_m2": 151, "resistivity_times_mean_free_path_along_worst_axis_1e-16_ohm_m2": 324}, "ground_state": {"method": "r²SCAN", "program": "dft", "energy_above_hull_meV_per_atom": 30, "magnetic_order": "antiferromagnetic"}, "notes_on_the_results": {"notes": ["The plasma frequency is 0.62 eV at 6° from c, 0.59 at 6° from b and 0.30 normal to the bc plane, with a root mean square of 0.52. On their own k-mesh, these sums have 0.19 states per eV and atom at the Fermi level.", "The resistivity times λ is 151 × 10⁻¹⁶ Ω m² at 8° from c, 189 at 8° from b and 324 normal to the bc plane, with a harmonic mean of 200.", "In this method it has few carriers, whose number rests on a slight overlap of the bands, so these figures are only rough.", "The remaining notes are on the crystal's structure and ground state.", "The crystal lies 30 meV per atom above another structure of this formula, one built by analogy with a form of Sr₃TeO₆, in space group P-1 too but with its atoms arranged differently.", "Spin–orbit coupling takes the ground state's density of states at the Fermi level from 0.20 to 0.01 per eV per atom."]}, "run_times": {"this_property": ["r²SCAN single point with band energies, 6 runs (20 atoms, 352 k-points, spin-polarised): from 71 s (bands at 132 k-points) to 1.8 min (bands at 320 k-points) on 16 vCPUs (AMD EPYC), summing to 8.6 min.", "BoltzTraP2, band interpolation and Boltzmann transport, 3 runs (20 atoms, 6 bands): from 3 s (132 irreducible k-points) to 6 s (969 irreducible k-points) on 4 vCPUs (AMD EPYC), summing to 12 s.", "Together these used 2.3 vCPU-hours."]}}